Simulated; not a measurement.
{"formula": "Ru2TaAl", "space_group": "Fm-3m", "property": "relaxed structure and formation energy", "method": {"name": "r²SCAN", "program": "dft", "known_error": "On alloys and other crystals with few anions or none in our tests, it missed measured formation enthalpies by 0.05 eV per atom and volumes by 1.5% on average. Its competing phases and elements may have used one too. Put on one zero, their energies agreed within 0.13 meV per atom in nine of ten, but about one magnetic run in fifty ended in another state."}, "notes": ["A learned potential took the relaxation's first steps, and DFT finished it. No distortion of lower symmetry was looked for, except any that an order of spins or orbitals brings, so the crystal may be unstable against one.", "The values with spin–orbit coupling rest on a further run, with no atom moved. All the others leave it out.", "The hull is built from a list of measured and predicted phases of these elements, in the same method. Most of those were relaxed by a learned potential and then loosely by DFT, which in a few left the potential's cell as it was.", "In our tests the cohesive energies of 22 transition metals missed by 0.4 eV per atom on average, and a compound carries its elements' errors in proportion.", "The formation energy is relative to hcp Ru, bcc Ta and fcc Al.", "Our list of phases has no other structure of this formula, so none was compared.", "The relaxed crystal is itself among the listed phases, one from the Materials Project."], "caution": "Some of these results are doubtful; see the notes after them.", "structure": {"cell": {"a": 6.147}, "sites": [["Ru", "8c", 0.25, 0.25, 0.25], ["Ta", "4a", 0, 0, 0], ["Al", "4b", 0.5, 0.5, 0.5]], "relaxed_in": "r²SCAN", "before_relaxation": {"source": "a calculated one from the Open Quantum Materials Database", "space_group": "Fm-3m", "cell": {"a": 6.189}, "sites": [["Ru", "8c", 0.25, 0.25, 0.25], ["Ta", "4a", 0, 0, 0], ["Al", "4b", 0.5, 0.5, 0.5]]}}, "values": {"formation_energy_eV_per_atom": -0.833, "energy_above_hull_meV_per_atom": 0, "cohesive_energy_eV_per_atom": 6.87, "band_gap_eV": 0.0, "states_at_fermi_level_per_eV_per_atom": 0.01, "unenhanced_sommerfeld_coefficient_mJ_per_K2_per_mol_of_atoms": 0.02, "density_g_per_cm3": 11.73, "volume_Å3_per_atom": 14.51, "magnetic_order": "none", "formation_energy_with_spin_orbit_eV_per_atom": -0.836, "band_gap_with_spin_orbit_eV": 0.0, "states_at_fermi_level_with_spin_orbit_per_eV_per_atom": 0.01, "dimensions_of_bonding": 3, "is_polar": false, "nearest_neighbours_Å": {"Ru–Al": 2.66, "Ru–Ta": 2.66}, "neighbours": {"Ru": "4 Al at 2.66 Å, 4 Ta at 2.66 Å and 6 Ru at 3.07 Å", "Ta": "8 Ru at 2.66 Å and 6 Al at 3.07 Å", "Al": "8 Ru at 2.66 Å and 6 Ta at 3.07 Å"}, "lowest_mixture_of_other_formulas": [{"formula": "TaRu6Al5", "space_group": "Cmmm", "share_of_atoms": 0.6, "formation_energy_eV_per_atom": -0.76, "structure_is_from": "Alexandria"}, {"formula": "TaRu", "space_group": "P2/m", "share_of_atoms": 0.4, "formation_energy_eV_per_atom": -0.429, "structure_is_from": "our own calculations"}], "energy_above_that_mixture_meV_per_atom": -205}, "notes_on_the_results": {"notes": ["The states at the Fermi level are averaged over about 0.1 eV. The mesh of k-points doesn't resolve so few, so they and the Sommerfeld coefficient are only rough.", "No lower state came from starting with parallel spins.", "Any gap is under 0.05 eV, as the valence and conduction bands touch or nearly do.", "With spin–orbit coupling it has no gap, as the valence and conduction bands overlap by at least 0.03 eV. Without it there is none, as they touch.", "Its bands, in r²SCAN, touch or overlap only slightly, and that functional can close a real gap."]}, "run_times": {"relaxation_and_ground_state": ["The learned potential PET-MAD, first guess at the structure, which DFT may not use (4 atoms): 11 s on 4 vCPUs (Intel Xeon).", "r²SCAN single point, 4 runs (4 atoms): from 5 s (6×6×6 k-mesh, spin-polarised) to 7 s (8×8×8 k-mesh, spin-polarised, light settings) on 4 vCPUs (AMD EPYC), summing to 23 s.", "r²SCAN relaxation, 2 runs (4 atoms, 4 steps): 7 s (9×9×9 k-mesh) and 13 s (15×15×15 k-mesh) on 4 vCPUs (AMD EPYC).", "r²SCAN single point with band energies, 3 runs (4 atoms, 9×9×9 k-mesh): from 5 s (bands at 5 k-points) to 8 s (bands at 414 k-points) on 4 vCPUs (AMD EPYC), summing to 21 s.", "r²SCAN single point with density of states (4 atoms, 13×13×13 k-mesh): 5 s on 4 vCPUs (AMD EPYC).", "r²SCAN+SOC single point with density of states (4 atoms, 13×13×13 k-mesh): 11 s on 16 vCPUs (AMD EPYC).", "r²SCAN+SOC single point with band energies (4 atoms, 13×13×13 k-mesh, bands at 7 k-points): 16 s on 4 vCPUs (AMD EPYC).", "Together these used 9.3 vCPU-minutes."]}}